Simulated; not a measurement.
{"formula": "TbFe3(BO3)4", "space_group": "R32", "property": "phonon spectrum", "method": {"name": "harmonic phonons by finite displacements in r²SCAN+U", "program": "Our DFT code for the forces and phonopy 4.13 for the dynamical matrices, with our own scripts for the force constants, their interpolation and the sums", "known_error": "In our tests of r²SCAN, 11 of 136 crystals with a measured structure had an imaginary mode, and in 7 crystals whose lowest mode was at 20i to 73i cm⁻¹, VASP's lay within 9 cm⁻¹ of it. Those tests had phonopy's usual interpolation, and not this one, which hasn't been tested against measurement. It's least sure for the softest sound waves, which it can make too stiff or too soft, above all in layers, chains or molecules."}, "notes": ["The LO–TO splitting is from Born charges and ε∞ found by perturbation theory in our DFT code with PBEsol+U, on the crystal as relaxed in PBEsol+U, with a U of 3.5 eV on Fe, so the longitudinal modes and the highest frequency are less sure than the rest.", "The optical frequencies at Γ are without the shift of the longitudinal modes.", "The zone's boundary is listed only where a wave doubles the cell.", "A negative frequency is an imaginary one.", "Wavevectors q are in the reciprocal axes of the conventional cell. After ≡ comes the shortest equivalent one.", "Our tests of these vibrations against measurement had no crystal with a partly filled 4f shell in the core.", "The remaining notes are on the crystal's structure and ground state.", "Tb is calculated as trivalent, with its 4f electrons held in the core, so their moment and levels are left out. Its PAW file is pslibrary's, regenerated with an added f projector that was set by agreement with VASP.", "Tb's filled 4f level can really lie above the anions' bands, and narrow the gap greatly.", "In our tests on oxides, the gap in r²SCAN with a U missed measured ones by 0.5 eV on average, and was about as often too wide as too narrow.", "r²SCAN+U can choose the wrong magnetic order, or give one to a crystal that really has none."], "caution": "Some of these results are doubtful; see the notes after them.", "structure": {"cell": {"a": 9.56, "c": 7.58}, "sites": [["Tb", "3a", 0, 0, 0], ["Fe", "9d", 0.4518, 0, 0], ["B", "3b", 0, 0, 0.5], ["B", "9e", 0.5504, 0, 0.5], ["O", "9e", 0.1438, 0, 0.5], ["O", "9e", 0.4069, 0, 0.5], ["O", "18f", 0.0231, 0.8133, 0.1812]], "relaxed_in": "r²SCAN+U (U = 2.5 eV on Fe)", "starting_structure": "a calculated one from the Materials Project"}, "values": {"has_imaginary_modes": true, "most_imaginary_frequency_cm-1": -45, "most_imaginary_at": "q = (1, 0, 0)", "highest_frequency_cm-1": 1412, "optical_frequencies_at_gamma_cm-1": [44, 86, 86, 158, 159, 159, 178, 189, 194, 194, 201, 229, 229, 248, 265, 265, 272, 272, 280, 308, 310, 310, 345, 345, 367, 389, 389, 392, 392, 397, 441, 441, 473, 578, 578, 625, 629, 629, 633, 667, 667, 681, 730, 730, 735, 958, 968, 968, 988, 1224, 1224, 1245, 1245, 1257, 1274, 1294, 1294], "highest_longitudinal_frequency_at_gamma_cm-1": 1401, "frequencies_at_zone_boundary_cm-1": {"q = (0, 1/2, 1) ≡ (1/2, 1/2, 0)": [-9, 54, 94, 121, 134, 152, 168, 183, 184, 205, 208, 212, 234, 240, 247, 248, 253, 257, 271, 287, 294, 295, 308, 311, 332, 334, 340, 356, 364, 374, 378, 403, 404, 415, 434, 474, 590, 592, 605, 622, 633, 655, 662, 663, 685, 723, 739, 744, 967, 972, 974, 986, 1218, 1219, 1234, 1265, 1268, 1294, 1297, 1412], "q = (1/2, 0, 1/2)": [47, 68, 106, 119, 122, 134, 148, 160, 186, 190, 198, 214, 221, 224, 238, 243, 243, 250, 277, 277, 281, 286, 311, 311, 323, 337, 339, 366, 373, 387, 388, 397, 400, 437, 450, 466, 582, 594, 615, 621, 632, 642, 661, 670, 714, 717, 736, 746, 958, 971, 977, 983, 1223, 1236, 1242, 1255, 1262, 1285, 1308, 1351], "q = (0, 0, 3/2) ≡ (0, 1, 1/2)": [90, 101, 101, 123, 123, 155, 155, 176, 193, 204, 204, 228, 235, 235, 247, 247, 267, 267, 285, 287, 287, 296, 318, 330, 335, 335, 339, 357, 357, 366, 367, 386, 386, 458, 458, 469, 586, 586, 588, 630, 630, 649, 663, 663, 703, 703, 733, 747, 961, 979, 979, 989, 1214, 1214, 1218, 1254, 1254, 1332, 1361, 1361]}, "dispersion_cm-1": {"(ζ, 0, 0)": {"ζ = 0": [0, 0, 0, 44, 86, 94, 158, 159, 159, 178, 189, 194, 196, 201, 229, 230, 248, 265, 266, 272, 280, 286, 308, 310, 323, 345, 352, 367, 389, 390, 392, 397, 441, 441, 473, 475, 578, 579, 625, 629, 629, 633, 667, 670, 681, 730, 731, 735, 958, 968, 968, 988, 1224, 1242, 1245, 1257, 1271, 1274, 1294, 1401], "ζ = 3/4*": [-20, 83, 92, 110, 137, 152, 171, 176, 185, 202, 210, 223, 226, 237, 243, 249, 257, 259, 267, 282, 291, 293, 307, 320, 323, 333, 346, 353, 359, 370, 385, 398, 403, 421, 448, 479, 578, 592, 599, 623, 638, 652, 663, 669, 685, 725, 730, 753, 962, 973, 978, 986, 1213, 1223, 1231, 1259, 1265, 1296, 1320, 1398], "ζ = 1": [-45, 93, 97, 111, 140, 165, 169, 177, 188, 194, 204, 222, 231, 234, 243, 250, 260, 262, 277, 277, 290, 301, 302, 320, 324, 328, 352, 357, 360, 367, 377, 394, 399, 415, 465, 480, 575, 592, 594, 626, 640, 652, 665, 666, 685, 726, 728, 756, 961, 974, 977, 989, 1213, 1220, 1226, 1254, 1261, 1294, 1325, 1407], "ζ = 3/2": [-9, 54, 94, 121, 134, 152, 168, 183, 184, 205, 208, 212, 234, 240, 247, 248, 253, 257, 271, 287, 294, 295, 308, 311, 332, 334, 340, 356, 364, 374, 378, 403, 404, 415, 434, 474, 590, 592, 605, 622, 633, 655, 662, 663, 685, 723, 739, 744, 967, 972, 974, 986, 1218, 1219, 1234, 1265, 1268, 1294, 1297, 1412]}, "(ζ, ζ, 0)": {"ζ = 0": [0, 0, 0, 44, 86, 94, 158, 159, 159, 178, 189, 194, 196, 201, 229, 230, 248, 265, 266, 272, 280, 286, 308, 310, 323, 345, 352, 367, 389, 390, 392, 397, 441, 441, 473, 475, 578, 579, 625, 629, 629, 633, 667, 670, 681, 730, 731, 735, 958, 968, 968, 988, 1224, 1242, 1245, 1257, 1271, 1274, 1294, 1401], "ζ = 1/3*": [24, 58, 81, 111, 122, 143, 175, 177, 187, 199, 202, 212, 213, 225, 238, 247, 260, 261, 269, 280, 285, 294, 305, 306, 329, 335, 350, 351, 372, 375, 384, 403, 414, 431, 433, 475, 587, 593, 610, 623, 631, 647, 664, 666, 684, 725, 737, 742, 962, 971, 979, 984, 1220, 1223, 1235, 1265, 1270, 1289, 1298, 1408], "ζ = 1/2": [-9, 54, 94, 121, 134, 152, 168, 183, 184, 205, 208, 212, 234, 240, 247, 248, 253, 257, 271, 287, 294, 295, 308, 311, 332, 334, 340, 356, 364, 374, 378, 403, 404, 415, 434, 474, 590, 592, 605, 622, 633, 655, 662, 663, 685, 723, 739, 744, 967, 972, 974, 986, 1218, 1219, 1234, 1265, 1268, 1294, 1297, 1412]}, "(0, 0, ζ)": {"ζ = 0": [0, 0, 0, 58, 86, 86, 159, 159, 163, 178, 190, 194, 194, 206, 229, 229, 257, 265, 265, 272, 272, 308, 310, 310, 317, 345, 345, 385, 389, 389, 392, 392, 441, 441, 447, 473, 578, 578, 625, 629, 629, 633, 667, 667, 720, 730, 730, 768, 958, 968, 968, 988, 1224, 1224, 1245, 1245, 1257, 1277, 1294, 1294], "ζ = 3/4*": [44, 87, 95, 103, 125, 161, 173, 182, 185, 194, 200, 212, 221, 239, 241, 242, 250, 255, 257, 277, 285, 300, 300, 308, 330, 336, 344, 357, 359, 368, 390, 401, 406, 426, 453, 477, 569, 591, 601, 626, 637, 651, 667, 670, 694, 725, 732, 766, 961, 972, 975, 986, 1212, 1223, 1238, 1264, 1265, 1276, 1314, 1375], "ζ = 1": [-45, 93, 97, 111, 140, 165, 169, 177, 188, 194, 204, 222, 231, 234, 243, 250, 260, 262, 277, 277, 290, 301, 302, 320, 324, 328, 352, 357, 360, 367, 377, 394, 399, 415, 465, 480, 575, 592, 594, 626, 640, 652, 665, 666, 685, 726, 728, 756, 961, 974, 977, 989, 1213, 1220, 1226, 1254, 1261, 1294, 1325, 1407], "ζ = 3/2": [90, 101, 101, 123, 123, 155, 155, 176, 193, 204, 204, 228, 235, 235, 247, 247, 267, 267, 285, 287, 287, 296, 318, 330, 335, 335, 339, 357, 357, 366, 367, 386, 386, 458, 458, 469, 586, 586, 588, 630, 630, 649, 663, 663, 703, 703, 733, 747, 961, 979, 979, 989, 1214, 1214, 1218, 1254, 1254, 1332, 1361, 1361]}}, "density_of_states": {"bin_width_cm-1": 100, "percent_of_modes": [5, 12, 19, 16, 7, 4, 11, 6, 0, 7, 0, 0, 10, 3, 0], "percent_imaginary": 0.1}, "mean_frequency_cm-1": null, "zero_point_energy_meV_per_atom": null, "vibrational_entropy_J_per_K_mol_atoms": null, "isochoric_heat_capacity_J_per_K_mol_atoms": null}, "ground_state": {"method": "r²SCAN+U", "program": "our DFT code", "energy_above_hull_meV_per_atom": 19, "magnetic_order_without_4f_moments": "antiferromagnetic"}, "notes_on_the_results": {"notes": ["The force constants are from frozen waves at 4 distinct wavevectors, on a superlattice that is at least 12 Å across. One more wave was calculated, where the interpolation was imaginary.", "For the interpolation, each force constant, apart from the dipoles' part, which is summed by Ewald's method, is shared among its pair's periodic images, with weights that fall as the seventh power of their distance, and the shares are then adjusted to meet Born and Huang's conditions of rotational invariance and zero stress. That leaves the modes at the superlattice's own wavevectors as they were calculated.", "Calculated apart, the lowest mode is 45i cm⁻¹ at q = (1, 0, 0), a wave that triples the cell, where the interpolation gives 39i.", "There are imaginary modes at 2 of the 5 wavevectors that were calculated. The lowest calculated mode is 45i cm⁻¹ at q = (1, 0, 0), a wave that triples the cell. It has 81% of its kinetic energy on O and 13% on Fe. O moves furthest. So the crystal would distort at 0 K, unless zero-point motion prevents it. Heat can make such a structure stable, which harmonic phonons can't show.", "The sums over the modes don't count as values, since they need every mode to be real. With every imaginary mode taken as a real one of the same size, the sums over the zone give a mean frequency of 526 cm⁻¹, a zero-point energy of 97.8 meV per atom, and at 298 K an entropy of 15.2 and a heat capacity of 15.8 J/(K·mol of atoms). The lowest gap in the spectrum runs from 480 to 569 cm⁻¹.", "The forces are those of its calculated antiferromagnetic order at 0 K.", "The dispersion's lines are in the reciprocal axes of the conventional cell, and run from Γ up to the wave that doubles the primitive cell. A point with * is interpolated, which is least sure for the lowest branches, and can make a real mode imaginary, or an imaginary one real. At ζ = 0 the longitudinal modes have their shift for that direction. Here the interpolation may well make the lowest modes too soft."]}, "run_times": {"this_property": ["Our DFT code, r²SCAN+U single point, 123 runs (spin-polarised): from 26 s (40 atoms, 4×4×4 k-mesh) to 88 s (120 atoms, 18 k-points) on 16 vCPUs (AMD EPYC), summing to 1.9 h.", "Our DFT code, PBEsol+U single point (40 atoms, 3×3×3 k-mesh, spin-polarised): 27 s on 4 vCPUs (AMD EPYC).", "Our DFT code, PBEsol+U single point (40 atoms, 108 k-points, spin-polarised): 41 s on 16 vCPUs (AMD EPYC).", "Our DFT code, PBEsol+U relaxation (40 atoms, 3×3×3 k-mesh, spin-polarised, 5 steps): 52 s on 16 vCPUs (AMD EPYC).", "Our DFT code, PBEsol+U single point with band energies, 2 runs (40 atoms, 108 k-points, spin-polarised): 63 s (bands at 28 k-points) and 78 s (bands at 43 k-points) on 16 vCPUs (AMD EPYC).", "Our DFT code, PBEsol+U DFPT permittivity and Born charges with their ground state (40 atoms, 50 k-points, 72-point k-mesh for the field's response in a reduced basis, spin-polarised): 12 min on 16 vCPUs (AMD EPYC).", "phonopy, phonon spectrum and thermal properties from given force constants (20 atoms): 4 s on 4 vCPUs (AMD EPYC).", "phonopy, phonon spectrum and thermal properties from given force constants (20 atoms): 24 s on 1 vCPU (Intel Xeon).", "phonopy, phonon density of states from given force constants (20 atoms): 7 s on 1 vCPU (Intel Xeon).", "phonopy, phonon dispersion from given force constants (20 atoms): 1 s on 1 vCPU (Intel Xeon).", "Together these used 35 vCPU-hours."]}}